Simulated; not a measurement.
{"formula": "NaIn2TiBr6", "space_group": "P-1", "property": "effective masses", "method": {"name": "r²SCAN+U+rVV10 without spin–orbit coupling or phonons, as the bare bands' conductivity masses, averaged over each edge's carriers at 300 K", "program": "The DFT code and BoltzTraP2 26.3.1"}, "notes": ["A carrier's mass is the harmonic mean over directions.", "The distance to the next band is the least at one k-point, among the states within 0.1 eV of the edge.", "Spin–orbit coupling on its heavy atoms can change the masses markedly.", "The moments are held in their order, which a real crystal may have lost at 300 K. Another order, even of nearly the same energy, can halve or double a heavy mass.", "Values are capped at 50 mₑ. A heavier mass is only rough, and the interpolation's noise can make it far too light.", "These masses can depend strongly on the U, and with the same U two codes differed by a quarter in one of our tests. Real carriers in such a crystal may hop as small polarons, which are left out.", "The remaining notes are on the crystal's structure and ground state.", "In our tests on five chlorides and bromides, the gap in r²SCAN with a U was up to 1.5 eV too narrow.", "r²SCAN+U+rVV10 can choose the wrong magnetic order, or give one to a crystal that really has none.", "A U can give moments to a compound with one d electron that really has none, as it does the metal SrVO₃, and VO₂, whose ions really pair.", "With a U, an order of the d orbitals can distort a crystal far more than it really does."], "caution": "Some of these results are doubtful; see the notes after them.", "structure": {"cell": {"a": 7.372, "b": 7.431, "c": 7.481, "alpha": 91.58, "beta": 116.88, "gamma": 119.38}, "sites": [["Na", "1a", 0, 0, 0], ["In", "2i", 0.4796, 0.2514, 0.7197], ["Ti", "1g", 0, 0.5, 0.5], ["Br", "2i", 0.0194, 0.8061, 0.3289], ["Br", "2i", 0.0658, 0.7118, 0.8198], ["Br", "2i", 0.4775, 0.6911, 0.6892]], "relaxed_in": "r²SCAN+U+rVV10 (U = 1.4 eV on Ti)", "starting_structure": "a calculated one from the Alexandria database"}, "values": {"electron_mass_mₑ": 5.3, "electron_masses_by_direction_mₑ": {"at 13° from c": 2.8, "at 20° from [101]": 4.9, "normal to the ac plane": "over 50"}, "electron_density_of_states_mass_mₑ": 4.3, "effective_density_of_conduction_states_at_300_K_per_cm3": 2.3e+20, "distance_to_the_next_conduction_band_of_its_spin_eV": 0.02, "hole_mass_mₑ": 3.9, "hole_masses_by_direction_mₑ": {"at 2° from a": 1.6, "at 23° from [01−1]": 10, "at 12° from the normal to the ac plane": 24}, "hole_density_of_states_mass_mₑ": 5.7, "effective_density_of_valence_states_at_300_K_per_cm3": 3.4e+20, "distance_to_the_next_valence_band_of_its_spin_eV": 0.3}, "ground_state": {"method": "r²SCAN+U+rVV10", "program": "dft", "energy_above_hull_meV_per_atom": 23, "magnetic_order": "antiferromagnetic"}, "notes_on_the_results": {"notes": ["Electrons: 2.83 mₑ at 13° from c, 4.89 at 20° from [101] and 160 normal to the ac plane, with a harmonic mean of 5.32. Their density-of-states mass, with all bands and valleys, is 4.35 mₑ. At the edge's own wavevector, the next band of its spin lies 0.09 eV higher. Among the states within 0.1 eV of the edge, that vertical distance falls to about 0.02 eV.", "The magnetic cell is twice as large as the crystal's primitive cell. That folds the bands, so the next band can be the same one, brought from another wavevector.", "The remaining notes are on the crystal's structure and ground state.", "The crystal's relaxation began in space group R3 with 10 atoms in the primitive cell, and didn't keep that symmetry.", "The spins lie 7.4 Å or more apart and hardly couple, so they would be paramagnetic at all but the lowest temperatures."], "on_the_method": {"known_error": "We have no test on magnets or on bands as narrow as its electrons' and holes', whose masses depend strongly on the functional and the U, and whose real carriers often hop as small polarons."}}, "run_times": {"this_property": ["r²SCAN+U+rVV10 single point with band energies, 5 runs (20 atoms, 72 k-points, spin-polarised): from 21 s (bands at 1 k-point) to 6.8 min (bands at 320 k-points) on 16 vCPUs, summing to 11 min.", "BoltzTraP2, band interpolation and Boltzmann transport (20 atoms, 8 bands, 319 irreducible k-points): 3 s on 4 vCPUs (AMD EPYC).", "Together these used 2.9 vCPU-hours."]}}